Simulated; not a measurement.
{"formula": "Ti2V3Mo4", "space_group": "P-3m1", "property": "magnetic ground state among collinear orders", "method": {"name": "r²SCAN", "program": "dft", "known_error": "On metals of V to Ni other than oxides and halides in our tests, it told rightly whether a magnet has a net moment or is an antiferromagnet in 82 of 96, made strong magnets' net moments 14% too large on average, and gave moments to 13 of 22 that have no magnetic order. Its competing phases and elements may have used any of our builds. Put on one zero, their energies agreed within 0.13 meV per atom in nine of ten, but about one magnetic run in fifty ended in another state."}, "notes": ["The moments are spins alone, and a site's is that within a sphere whose radius is about 0.4 of its atom's shortest bond.", "A label such as V2 counts that element's sites, in the structure's order.", "Plain r²SCAN's moments in the antiferromagnetic metals that we tested were about right where the measured ones are large, but 1 to 2 μB too high where those are about 2 μB or less. Plain r²SCAN also gives moments, small or large, to many metals that have no magnetic order."], "caution": "Some of these results are doubtful; see the notes after them.", "values": {"magnetic_order": "antiferromagnetic", "kind_of_order_is_decided_in_this_method": false, "net_moment_μB_per_formula_unit": 0.0, "site_moments_μB": {"Ti": [0.09, -0.09], "V2": [0.29, -0.29], "Mo1": [0.07, -0.07], "Mo2": [0.03, -0.03]}, "list_of_orders": [{"order": "the ground state's order (spins opposed in all of the V2–V2 pairs at 2.78 Å)", "energy_meV_per_magnetic_atom": -1.0}, {"order": "no moments", "energy_meV_per_magnetic_atom": 0}]}, "structure": {"cell": {"a": 4.418, "c": 7.918}, "sites": [["Ti", "2d", "1/3", "2/3", 0.2224], ["V", "1a", 0, 0, 0], ["V", "2d", "1/3", "2/3", 0.5696], ["Mo", "2c", 0, 0, 0.3397], ["Mo", "2d", "1/3", "2/3", 0.888]], "relaxed_in": "r²SCAN", "starting_structure": "a calculated one from the Alexandria database"}, "ground_state": {"method": "r²SCAN", "program": "dft", "energy_above_hull_meV_per_atom": 44}, "notes_on_the_results": {"notes": ["By their coarse meshes of k-points, the list's energies can be several meV off.", "The magnetic order is undecided, since the lowest states are too close to rank with confidence. The values are for one of them. Spins are opposed in all of the V2–V2 pairs at 2.78 Å. The spins form alternating (011) layers, 1.6 to 1.8 Å apart. DFT often gives a metal weak moments that the real one lacks, so this one's may not be real.", "This is the lowest state found from 14 collinear starts. The list's distances and energies, per magnetic atom, are from rougher runs with fewer k-points, on the structure relaxed from parallel spins. With the two compared states relaxed and with the full k-points, this state lies 1.0 meV per magnetic atom below the state without moments. The atoms that count as magnetic here are 2/3 of the V."]}}